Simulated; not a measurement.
{"molecule": "InH2Me", "what": "The cross section and rate for the ionisation of dihydrido(methyl)indium by electrons, with its polarisability, in the gas", "formula": "CH5In", "ligands": {"Me": "methyl"}, "about": "Each species is calculated as one molecule in vacuum, in its lowest form found. Molecules are chosen to fill series, and some have never been made.", "series": ["The ions of MH2Me, in the gas", "The ions of InMeX2, in the gas", "The ions of InH2X, in the gas", "The ions of InHₙMe, in the gas", "The ions of InH₃₋ₙMeₙ, in the gas"], "method": {"structure": "The lowest form found of the neutral, a singlet, from starts that the learned potential OrbMol-v2 proposed. It was relaxed in ωB97X-D3(BJ), in PySCF.", "cross_section": "The binary-encounter-Bethe (BEB) model of Kim and Rudd (Phys. Rev. A 50, 3954), a formula with no fitted constant, on the binding and kinetic energies of Hartree–Fock orbitals from PySCF 2.15.1. Those are in def2-TZVP. The level with the largest share (100%) of the orbital that ωB97X-D3(BJ)'s ion lacks is moved to ωB97M-V's vertical ionisation energy, as is any that lies above that, and the others keep Hartree–Fock's energies, which are often too deep. The rates depend strongly on those levels, so they're rougher than the peak. It's the total over all the ions that a collision gives, but leaves out excitation followed by autoionisation. Orbitals of like energies are listed together. Atoms beyond Ne have that basis uncontracted, and SBKJC core potentials, after Huo and Kim (Chem. Phys. Lett. 319, 576). Ionisation from those cores is left out.", "on_G₀W₀'s_levels": "The same sum, on ωB97X-D3(BJ)'s orbitals in that basis, with their binding energies from PySCF's G₀W₀ (density-fitted, by analytic continuation), and with no level moved. Each estimates a band of the photoelectron spectrum, without spin–orbit coupling, though beyond about 20 eV a real band often breaks up into satellites. Levels that DFT puts deeper than 40 eV only keep DFT's energies, and are marked so. A level's make-up is Löwdin's, in the free atoms' orbitals.", "dipole_and_polarisability": "ωB97M-V without its VV10 term, in PySCF, with all electrons in x2c-TZVPPall and diffuse functions. The polarisability is the electronic part alone, from the dipole in small static fields."}, "checks_against_measurements": ["On 13 measured peak cross sections of main-group molecules (etchants, CO2 and halides of Si, Ga, Ge and Sn), BEB on Hartree–Fock's levels is off by a mean of 1.54 Å² (20.6%), and it misses the limits that were set beforehand (20% in values, 50% in their differences, and 85% of those with the right sign). Its mean signed error is -9.8%, and its largest is 3.71 Å². Its differences between related molecules are 38% off, and 10 of the 11 that are clearly not zero have the right sign. On those 13, BEB on G₀W₀'s levels is off by 22.7%, and misses the limits too. On 7 more (alcohols, oxides of nitrogen and C2H2), which are too few to judge, the two are off by 12.5% and 20.6%, or 16.1% and 19.5% with a rough value for SiMe4.", "The rates, and the cross sections away from the peak, aren't checked.", "On 240 measured photoelectron bands up to 20 eV, of 50 small closed-shell molecules with no metal (matched in order), G₀W₀ is off by a mean of 0.24 eV (1.6%) and at most 1.0 eV, which passes the limit of 3% that was set beforehand. On 58 measured first bands of closed shells, many with heavy atoms, G₀W₀ is off by a mean of 0.15 eV (1.3%) and at most 0.5 eV, which passes the limit of 3% that was set beforehand. Radicals' aren't checked.", "On 16 measured polarisabilities (of hydrides, halides, three metallocenes and OsO4), ωB97M-V is off by a mean of 0.31 Å³ (3.6%), which passes the limit of 6% that was set beforehand, as do its trends. It had no case like this one, so this counts as unchecked."], "vertical_ionisation_energy_eV": {"ωB97M-V": 9.82, "PBE0-D3(BJ)": 9.64, "r²SCAN-D4": 9.53, "B2GP-PLYP-D3(BJ)": 9.75, "CCSD(T)": 9.82}, "Hartree–Fock_orbitals_[binding_eV,kinetic_eV,electrons]": [[10.3, 27.3, 2, "moved to the ionisation energy"], [10.8, 18.8, 2], [14.7, 17.7, 2], [14.8, 25.4, 4], [24.6, 41.1, 2], [27.7, 119.8, 10], [97.1, 89.6, 6], [144.4, 59.7, 2], [304.8, 435.9, 2]], "BEB_cross_section_Å²": {"10 eV": 0.0267, "12 eV": 0.52, "15 eV": 1.42, "20 eV": 3.35, "30 eV": 5.71, "50 eV": 7.67, "70 eV": 8.03, "100 eV": 7.78, "200 eV": 6.24, "500 eV": 3.77, "1000 eV": 2.33}, "its_peak": {"eV": 72, "Å²": 8.04}, "BEB_rate_coefficient_for_Maxwellian_electrons_m³_per_s": {"kT = 2 eV": {"value": 2.5e-16, "with_the_methods'_highest_and_lowest_ionisation_energies": [2.5e-16, 2.8e-16]}, "kT = 3 eV": {"value": 2e-15, "with_the_methods'_highest_and_lowest_ionisation_energies": [2e-15, 2.1e-15]}, "kT = 5 eV": {"value": 1.2e-14, "with_the_methods'_highest_and_lowest_ionisation_energies": [1.2e-14, 1.3e-14]}, "kT = 10 eV": {"value": 5.9e-14, "with_the_methods'_highest_and_lowest_ionisation_energies": [5.9e-14, 6.1e-14]}}, "on_G₀W₀'s_levels": {"G₀W₀_levels_[binding_eV,kinetic_eV,electrons,make-up]": [[9.9, 28.2, 2, "56% C 2p, 22% H 1s"], [10.4, 19.9, 2, "67% H 1s, 27% In 5p"], [14.0, 26.1, 4, "58% C 2p, 38% H 1s"], [14.1, 18.6, 2, "47% In 5s, 35% H 1s"], [21.8, 45.4, 2, "44% C 2s, 36% H 1s"], [24.3, 118.5, 8, "98% In 4d"], [24.7, 113.8, 2, "93% In 4d"], [84.9, 89.9, 6, "100% In 4p", "DFT's"], [128.1, 60.5, 2, "99% In 4s", "DFT's"], [279.0, 435.5, 2, "99% C 1s", "DFT's"]], "BEB_cross_section_Å²": {"10 eV": 0.00995, "12 eV": 0.55, "15 eV": 1.59, "20 eV": 3.6, "30 eV": 6.21, "50 eV": 8.28, "70 eV": 8.66, "100 eV": 8.39, "200 eV": 6.74, "500 eV": 4.07, "1000 eV": 2.51}, "its_peak": {"eV": 71, "Å²": 8.66}, "BEB_rate_coefficient_for_Maxwellian_electrons_m³_per_s": {"kT = 2 eV": 2.7e-16, "kT = 3 eV": 2.1e-15, "kT = 5 eV": 1.3e-14, "kT = 10 eV": 6.4e-14}, "agreement": "Its first level, at 9.93 eV, is 1% above ωB97M-V's vertical ionisation energy without its spin–orbit shift. Its peak is 8% above that on Hartree–Fock's levels, and its rate at kT = 3 eV is 8% above theirs."}, "in_ωB97M-V": {"dipole_moment_D": 0.64, "mean_polarisability_Å³": 7.9}, "atoms_in_ωB97X-D3(BJ)_Å": "In 0.000 0.000 0.000; H -1.045 -1.354 0.234; H -0.657 1.477 -0.603; C 2.088 -0.178 0.461; H 2.216 -0.430 1.517; H 2.531 -0.990 -0.121; H 2.633 0.742 0.253", "run_times": ["ωB97X-D3(BJ) relaxations of a neutral species, with its vibrations, and its single points in four functionals and with spin–orbit coupling, and its ions at that structure, its Hartree–Fock orbitals and its dipole in small fields, in PySCF (7 atoms): 130 s on 4 vCPUs (AMD EPYC).", "ωB97X-D3(BJ) single points of a neutral and its cation, with the neutral's Hartree–Fock orbitals and G0W0 levels, in PySCF (7 atoms): 13 s on 4 vCPUs (AMD EPYC)."]}